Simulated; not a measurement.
{"formula": "V2Fe2Co", "space_group": "Cmcm", "property": "relaxed structure and formation energy", "method": {"name": "r²SCAN", "program": "dft", "known_error": "On magnetic metals in our tests, it missed measured formation enthalpies by 0.08 eV per atom and volumes by 2% on average. Its competing phases and elements may have used any of our builds. Put on one zero, their energies agreed within 0.13 meV per atom in nine of ten, but about one magnetic run in fifty ended in another state."}, "notes": ["A learned potential took the relaxation's first steps, and DFT finished it. No distortion of lower symmetry was looked for, except any that an order of spins or orbitals brings, so the crystal may be unstable against one.", "The hull is built from a list of measured and predicted phases of these elements, in the same method. Most of those were relaxed by a learned potential and then loosely by DFT, which in a few left the potential's cell as it was.", "In our tests the cohesive energies of 22 transition metals missed by 0.4 eV per atom on average, and a compound carries its elements' errors in proportion.", "The states at the Fermi level are averaged over about 0.1 eV.", "A label such as V1 counts that element's sites, in the structure's order.", "The formation energy is relative to bcc V, ferromagnetic bcc Fe and ferromagnetic fcc Co (lower in r²SCAN than its usual form).", "Our list of phases has no other structure of this formula, so none was compared.", "r²SCAN puts the magnetic metals Cr, Fe and Co too low in energy beside many of their compounds, so one that has been made can seem unstable, most of all where that element is among its competing phases. In our tests, the formation energies of CoSb, Co₂P, Zr₂Co, HfCo₂, FeGe, FeSi and Cr₃Si lay about 0.1 to 0.2 eV per atom above measured ones, but those of Pt's alloys with Cr or Fe (CrPt₃, FePt, FePt₃ and Fe₃Pt) lay about as far below.", "r²SCAN can give a metal moments that are too large, or that the real one lacks, and can choose the wrong order."], "structure": {"cell": {"a": 2.904, "b": 20.377, "c": 4.076}, "sites": [["V", "4c", 0, 0.0497, 0.25], ["V", "4c", 0, 0.8478, 0.25], ["Fe", "4c", 0, 0.2491, 0.25], ["Fe", "4c", 0, 0.4478, 0.25], ["Co", "4c", 0, 0.6507, 0.25]], "relaxed_in": "r²SCAN", "before_relaxation": {"source": "a calculated one from the Alexandria database", "space_group": "Cmcm", "cell": {"a": 2.897, "b": 20.12, "c": 4.037}, "sites": [["V", "4c", 0, 0.0488, 0.25], ["V", "4c", 0, 0.8444, 0.25], ["Fe", "4c", 0, 0.252, 0.25], ["Fe", "4c", 0, 0.4479, 0.25], ["Co", "4c", 0, 0.6466, 0.25]]}}, "values": {"formation_energy_eV_per_atom": -0.056, "energy_above_hull_meV_per_atom": 103, "cohesive_energy_eV_per_atom": 4.74, "band_gap_eV": 0.0, "states_at_fermi_level_per_eV_per_atom": 0.9, "unenhanced_sommerfeld_coefficient_mJ_per_K2_per_mol_of_atoms": 2.12, "density_g_per_cm3": 7.5, "volume_Å3_per_atom": 12.06, "magnetic_order": "ferrimagnetic", "kind_of_order_is_decided_in_this_method": true, "net_moment_μB_per_formula_unit": 4.41, "dimensions_of_bonding": 3, "is_polar": false, "nearest_neighbours_Å": {"Fe–Co": 2.48, "V–Fe": 2.48}, "neighbours": {"V1": "6 Fe (4 at 2.50 and 2 at 2.53 Å), 2 Co at 2.52 Å and 6 V (2 at 2.87, 2 at 2.90 and 2 at 2.92 Å)", "V2": "6 Fe (2 at 2.48, 2 at 2.50 and 2 at 2.84 Å), 4 Co at 2.50 Å and 4 V (2 at 2.90 and 2 at 2.92 Å)", "Fe1": "4 Co (2 at 2.48 and 2 at 2.89 Å), 4 V (2 at 2.48 and 2 at 2.84 Å) and 6 Fe (4 at 2.50 and 2 at 2.90 Å)", "Fe2": "8 V (6 at 2.50 and 2 at 2.53 Å), 2 Co at 2.86 Å and 4 Fe (2 at 2.90 and 2 at 2.95 Å)", "Co": "6 Fe (2 at 2.48, 2 at 2.86 and 2 at 2.89 Å), 6 V (4 at 2.50 and 2 at 2.52 Å) and 2 Co at 2.90 Å"}, "lowest_mixture_of_other_formulas": [{"formula": "VFe2", "space_group": "I4/mmm", "share_of_atoms": 0.429, "formation_energy_eV_per_atom": -0.127, "structure_is_by_analogy": true}, {"formula": "V3Co", "space_group": "Pm-3n", "share_of_atoms": 0.343, "formation_energy_eV_per_atom": -0.16, "structure_is_from": "the Materials Project"}, {"formula": "FeCo", "space_group": "Pm-3m", "share_of_atoms": 0.229, "formation_energy_eV_per_atom": -0.219, "structure_is_from": "the Materials Project"}], "energy_above_that_mixture_meV_per_atom": 103}, "run_times": {"relaxation_and_ground_state": ["The learned potential PET-OMat, first guess at the structure, which DFT may not use (10 atoms): 9 s on 4 vCPUs (Intel Xeon).", "r²SCAN single point (10 atoms, 100 k-points, spin-polarised): 44 s on 4 vCPUs (AMD EPYC).", "r²SCAN single point, 2 runs (10 atoms, spin-polarised, light settings): 29 s (450 k-points) and 31 s (405 k-points) on 16 vCPUs (AMD EPYC).", "r²SCAN relaxation, 4 runs (spin-polarised): from 22 s (10 atoms, 800 k-points, 4 steps) to 48 s (20 atoms, 225 k-points, 8 steps) on 16 vCPUs (AMD EPYC), summing to 2.0 min.", "r²SCAN single point, 2 runs (10 atoms, light settings): 20 s (450 k-points) and 25 s (400 k-points, spin-polarised) on 4 vCPUs.", "r²SCAN single point, 44 runs (spin-polarised): from 9 s (10 atoms, 450 k-points, light settings) to 1.7 min (20 atoms, 378 k-points, light settings) on 16 vCPUs, summing to 21 min.", "r²SCAN single point with band energies (10 atoms, 800 k-points, bands at 373 k-points, spin-polarised): 35 s on 16 vCPUs (AMD EPYC).", "Together these used 6.5 vCPU-hours."]}}